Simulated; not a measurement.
{"formula": "BiMo2S2", "space_group": "P2_1/m", "property": "relaxed structure and formation energy", "method": {"name": "r²SCAN", "program": "our DFT code", "known_error": "On compounds other than oxides and halides in our tests, it missed measured formation enthalpies by 0.06 eV per atom and volumes by 1.6% on average. Its competing phases and elements may have used any of our builds. Put on one zero, their energies agreed within 0.13 meV per atom in nine of ten, but about one magnetic run in fifty ended in another state."}, "notes": ["A learned potential took the relaxation's first steps, and DFT finished it. No distortion of lower symmetry was looked for, except any that an order of spins or orbitals brings, so the crystal may be unstable against one.", "The values with spin–orbit coupling rest on a further run, with no atom moved. All the others leave it out. In our tests on six compounds, our DFT code and VASP differed by 0.01 eV per atom on average in the coupling's effect on the formation energy.", "The hull is built from a list of measured and predicted phases of these elements, in the same method. Most of those were relaxed by a learned potential and then loosely by DFT, which in a few left the potential's cell as it was.", "In our tests the cohesive energies of 22 transition metals missed by 0.4 eV per atom on average, and a compound carries its elements' errors in proportion.", "Without spin–orbit coupling, which lowers free atoms of Tl, Pb, Bi and Po, the cohesive energy is too high.", "The states at the Fermi level are averaged over about 0.1 eV.", "A label such as Mo1 counts that element's sites, in the structure's order.", "Our list of phases has no other structure of this formula, so none was compared."], "values": {"formation_energy_eV_per_atom": -0.513, "energy_above_hull_meV_per_atom": 73, "cohesive_energy_eV_per_atom": 4.4, "band_gap_eV": 0.0, "states_at_fermi_level_per_eV_per_atom": 0.39, "unenhanced_sommerfeld_coefficient_mJ_per_K2_per_mol_of_atoms": 0.92, "density_g_per_cm3": 7.63, "volume_Å3_per_atom": 20.23, "magnetic_order": "none", "formation_energy_with_spin_orbit_eV_per_atom": -0.499, "band_gap_with_spin_orbit_eV": 0.0, "states_at_fermi_level_with_spin_orbit_per_eV_per_atom": 0.4, "dimensions_of_bonding": 3, "is_polar": false, "nearest_neighbours_Å": {"Mo–S": 2.35, "Bi–Mo": 2.99}, "neighbours": {"Bi": "5 Mo (1 at 2.99, 2 at 3.01 and 2 at 3.02 Å) and 2 Bi at 3.24 Å", "Mo1": "4 S (1 at 2.35, 2 at 2.36 and 1 at 2.61 Å), 4 Mo (2 at 2.71 and 2 at 3.24 Å) and 2 Bi at 3.02 Å", "Mo2": "3 S at 2.36 Å, 4 Mo (2 at 2.75 and 2 at 3.24 Å) and 3 Bi (1 at 2.99 and 2 at 3.01 Å)", "S1": "4 Mo (3 at 2.36 and 1 at 2.61 Å)", "S2": "3 Mo (1 at 2.35 and 2 at 2.36 Å)"}, "lowest_mixture_of_other_formulas": [{"formula": "MoS2", "space_group": "P6_3/mmc", "share_of_atoms": 0.6, "formation_energy_eV_per_atom": -0.977, "structure_is_from": "the Materials Project"}, {"formula": "Bi", "share_of_atoms": 0.2}, {"formula": "Mo", "share_of_atoms": 0.2}], "energy_above_that_mixture_meV_per_atom": 73}, "structure": {"cell": {"a": 6.658, "b": 3.238, "c": 9.88, "beta": 108.23}, "sites": [["Bi", "2e", 0.0153, 0.25, 0.1679], ["Mo", "2e", 0.1011, 0.25, 0.6101], ["Mo", "2e", 0.3461, 0.25, 0.0213], ["S", "2e", 0.4592, 0.25, 0.8173], ["S", "2e", 0.7345, 0.25, 0.4943]], "relaxed_in": "r²SCAN", "before_relaxation": {"source": "a calculated one from the Alexandria database", "space_group": "P2_1/m", "cell": {"a": 6.731, "b": 3.246, "c": 9.903, "beta": 108.57}, "sites": [["Bi", "2e", 0.0167, 0.25, 0.1671], ["Mo", "2e", 0.1037, 0.25, 0.6111], ["Mo", "2e", 0.3446, 0.25, 0.0217], ["S", "2e", 0.4561, 0.25, 0.8173], ["S", "2e", 0.7371, 0.25, 0.4965]]}}, "notes_on_the_results": {"notes": ["Through its 4 S, Mo1 shares edges with 2 Mo, and corners with 5 Mo (Mo–S–Mo 86 to 135°). Through its 3 S, Mo2 shares edges with 2 Mo, and corners with 5 Mo (Mo–S–Mo 87 to 135°). That count leaves out Bi.", "The formation energy is relative to rhombohedral Bi, bcc Mo and orthorhombic S₈.", "The relaxed crystal is itself among the listed phases, one built by analogy with a form of Mo₂SbS₂.", "No lower state came from starting with parallel or opposed spins. The first, coarse run had moments, which died in the relaxation."]}, "run_times": {"relaxation_and_ground_state": ["The learned potential PET-MAD, first guess at the structure, which DFT may not use (10 atoms): 17 s on 4 vCPUs (AMD EPYC).", "Our DFT code, r²SCAN single point, 4 runs (10 atoms): from 10 s (180 k-points, light settings) to 13 s (48 k-points, spin-polarised) on 4 vCPUs (Intel Xeon), summing to 45 s.", "Our DFT code, r²SCAN single point, 9 runs: from 9 s (10 atoms, 168 k-points, spin-polarised, light settings) to 27 s (20 atoms, 100 k-points, spin-polarised, light settings) on 16 vCPUs (Intel Xeon), summing to 2.3 min.", "Our DFT code, r²SCAN relaxation, 3 runs (10 atoms): from 19 s to 43 s (both of those: 180 k-points, spin-polarised, 7 steps) on 16 vCPUs (Intel Xeon), summing to 86 s.", "Our DFT code, r²SCAN single point with band energies (10 atoms, 216 k-points, bands at 306 k-points): 20 s on 16 vCPUs (Intel Xeon).", "Our DFT code, r²SCAN single point with density of states (10 atoms, 135 k-points, 1,080-point k-mesh for the density of states): 12 s on 16 vCPUs (Intel Xeon).", "Our DFT code, r²SCAN+SOC single point with density of states (10 atoms, 135 k-points, 1,080-point k-mesh for the density of states): 50 s on 16 vCPUs (Intel Xeon).", "Together these used 85 vCPU-minutes."]}}